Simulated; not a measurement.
{"formula": "Mg12RhIn3", "space_group": "P4/mmm", "property": "orbital make-up of the electronic states", "method": {"name": "r²SCAN, with Löwdin's projections of the states", "program": "our DFT code", "known_error": "In our tests on 61 crystals, our DFT code and VASP agreed within 0.05 eV on a centre and 1 point on a share nine times in ten, but another choice of orbitals often changes a share by 10 to 60% of itself, and typically moves a centre by 0.1 eV, or by 0.3 for an early metal's d and 0.7 for a metal's p."}, "notes": ["Our DFT code projects the states on free atoms' orbitals, made orthogonal by Löwdin's method, and our own script averages over energy, so counts and shares are approximate.", "A shell's centre is the mean energy of the middle 80% of its filled states, over all its element's atoms, and its marks are the means around their 10% and 90% points. Its count includes its share of the bonds, so a formally empty shell has one too.", "Energies are from the Fermi level, and states are counted down to −12 eV, or −17 for In 5s and In 5p. A shell may have gaps between its marks, so its centre is a mean and needn't be a level. Weight in a distant band can pull a mark far out, and the centre too.", "Densities of states are of both spins, and are converged to about 5%, except beside narrow peaks and in dips. Those at the Fermi level are averaged over about 0.1 eV, so beside a steep edge they take in its tail.", "These states are calculated without spin–orbit coupling, which would split In 5p."], "caution": "Some of these results are doubtful; see the notes after them.", "values": {"filled_shells": {"Rh 4d": {"electrons_per_atom": 9.0, "centre_eV": -1.87, "lower_mark_eV": -2.9, "upper_mark_eV": -0.9}, "In 5s": {"electrons_per_atom": 1.7, "centre_eV": -5.61, "lower_mark_eV": -7.7, "upper_mark_eV": -1.9}, "In 5p": {"electrons_per_atom": 3.6, "centre_eV": -2.52, "lower_mark_eV": -5.3, "upper_mark_eV": -0.5}}, "states_at_the_fermi_level_per_eV_per_atom": 0.41, "mean_states_per_eV_per_atom_in_ranges_from_the_fermi_level": {"−1.5 to 0 eV": 0.45, "−0.3 to 0 eV": 0.42, "0 to 0.3 eV": 0.39, "0 to 1.5 eV": 0.37}, "shares_at_the_fermi_level_percent": {"In 5p": 32, "Rh 4d": 8, "In 5s": 3, "the rest": 57}, "states_at_the_fermi_level_per_eV_per_atom_of_its_element": {"Rh 4d": 0.55, "In 5s": 0.06, "In 5p": 0.71}}, "structure": {"cell": {"a": 4.404, "c": 17.282}, "sites": [["Mg", "1a", 0, 0, 0], ["Mg", "1b", 0, 0, 0.5], ["Mg", "2g", 0, 0, 0.2386], ["Mg", "4i", 0, 0.5, 0.1065], ["Mg", "4i", 0, 0.5, 0.3696], ["Rh", "1c", 0.5, 0.5, 0], ["In", "1d", 0.5, 0.5, 0.5], ["In", "2h", 0.5, 0.5, 0.2397]], "relaxed_in": "r²SCAN", "starting_structure": "a calculated one from the Alexandria database"}, "ground_state": {"method": "r²SCAN", "program": "our DFT code", "energy_above_hull_meV_per_atom": 40, "magnetic_order": "none"}, "notes_on_the_results": {"notes": ["Within 1.5 eV of the Fermi level the density of states, per eV and atom and averaged over about 0.1 eV, is highest (0.61) at −1.20 eV. Within 1.5 eV of the Fermi level it is lowest (0.34) at +0.45 eV.", "The rest of the states lies in shells that aren't named, such as most elements' outer s, or in no orbital, as between the atoms. At the Fermi level it is so large that the named shells are a poor description. Most metals' empty p shells aren't projected on, so their neighbours' counts and shares take in part of that weight."]}, "run_times": {"this_property": ["Our DFT code, r²SCAN single point with density of states (16 atoms, 192 k-points, 900-point k-mesh for the density of states): 26 s on 16 vCPUs (AMD EPYC)."]}}